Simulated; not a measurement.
{"formula": "AgZnPO4", "space_group": "P2_1", "property": "point defect", "of": {"defect": "Ag on Zn's site", "site": ["Zn", "2a", 0.4785, 0.6879, 0.171]}, "method": {"name": "r²SCAN supercell at one k-point, searched from several starting structures in PBEsol, corrected for its size, and set against HSE06's band edges", "program": "VASP 6.6.1, with our DFT code for the band edges and the permittivity, and pydefect 0.10.1 for the correction"}, "notes": ["Only the nearest neighbours are listed, so longer bonds may be left out.", "The remaining notes are on the crystal's structure and ground state.", "r²SCAN puts Cu's and Ag's filled d levels too high, so such a compound's gap is typically 0.8 to 1.5 eV too narrow, and can close."], "caution": "Some of these results are doubtful; see the notes after them.", "structure": {"cell": {"a": 5.009, "b": 8.322, "c": 8.889, "beta": 90.42}, "sites": [["Ag", "2a", 0.0392, 0, -0.0018], ["Ag", "2a", 0.459, 0.0055, 0.5073], ["Zn", "2a", 0.0555, 0.6927, 0.6689], ["Zn", "2a", 0.4785, 0.6879, 0.171], ["P", "2a", 0.0211, 0.3098, 0.6652], ["P", "2a", 0.4368, 0.2979, 0.1655], ["O", "2a", 0.1574, 0.7789, 0.474], ["O", "2a", 0.1641, 0.8195, 0.1967], ["O", "2a", 0.1734, 0.4703, 0.6519], ["O", "2a", 0.2301, 0.1745, 0.6821], ["O", "2a", 0.2565, 0.798, 0.8266], ["O", "2a", 0.3243, 0.2101, 0.3039], ["O", "2a", 0.3289, 0.4717, 0.163], ["O", "2a", 0.3403, 0.2139, 0.0199]], "relaxed_in": "r²SCAN", "starting_structure": "a calculated one from the Alexandria database"}, "values": {"stable_charges": null, "transition_levels": null, "formation_energy_with_fermi_level_at_valence_band_top_eV": null, "formation_energy_with_fermi_level_in_mid_gap_eV": null}, "ground_state": {"method": "r²SCAN", "program": "our DFT code", "energy_above_hull_meV_per_atom": 9, "magnetic_order": "none"}, "notes_on_the_results": {"notes": ["Charges from +3 to −3 were calculated, in a supercell of 56 atoms whose images lie 9.7 Å apart. There, at one mean-value k-point, away from Γ, VASP relaxed 28 defect structures with PBEsol, and then, with r²SCAN, the best at each charge that the defect held. A relaxation stops, often at its first step in the second functional, once it is predicted to gain under 4 meV more in the first or 8 meV in the second, and that gain is counted. One that runs out of steps may have up to 50 meV left. The size correction (after Kumagai and Oba) uses a static permittivity of 8.0 to 8.6 by axis. Of two sites it is on the one that is lowest at a charge of −1, by 0.10 eV in PBEsol. Its other charges were started only there, and on another site its levels may differ.", "The band edges are HSE06's, by our DFT code, 3.9 eV apart. Aligned by the mean electrostatic potential, HSE06's valence-band top lies 0.95 eV below r²SCAN's, and its conduction-band bottom 0.48 eV above r²SCAN's, whose gap is 2.46 eV with the supercell's settings. Unless it is said below, a deep level stays put while those edges move, so its depth changes by that edge's shift.", "The defect's levels aren't settled, since at a charge of −3 the whole cell rearranged. Started from the same rearrangement, the perfect supercell gains nothing that matters in PBEsol, so the rearrangement is the defect's own, and reaches too far for this cell.", "The study goes on without counting those runs of the defect, so none of the numbers below is settled. That leaves no calculated state at a charge of −3, though one there may be stable. It may lie far lower, so any formation energy below may be far too high, and any charge beyond those that were calculated is a guess. As the Fermi level rises through the gap, the defect's charge goes from 0 to −1. (0/−1) lies 1.98 eV above the valence-band top and 1.91 eV below the conduction-band bottom: its hole traps itself on a single Ag (one with 4 O neighbours). That comes from the closed shell's own orbital, counted from the band edge, which avoids the self-interaction that spreads such a carrier. This level moves with that edge, so HSE06's shift is no part of its depth.", "At a charge of −1, it has 4 O at 2.21 to 2.41 Å, where Zn had 4 O at 1.95 Å, and lies 0.3 Å off the site. At a charge of 0 the defect has the trapped hole. 67% of its orbital is on one Ag, with 14% in all on two O nearby. The Ag's 4 bonds to O, of 2.21 to 2.41 Å, shorten by between 0.03 and 0.15 Å. The Ag moves 0.34 Å relative to those neighbours.", "Formation energy, not settled: 0.77 eV with the Fermi level in mid-gap (0.77 eV at the valence-band top and −1.14 eV at the conduction-band bottom), with chemical potentials, counted from the elements at 0 K, of 0.00 eV for Ag and −2.66 eV for Zn, in equilibrium with elemental Ag, solid Ag₃PO₄ (structure by analogy), solid Zn₃(PO₄)₂ from the Materials Project and solid Zn₂P₂O₇ from the Materials Project. By these energies the crystal can't form from O₂ at 1000 K and 1 bar (−1.10 eV for O), so the growth that needs the least of that gas is taken, whether or not it is the best. Where the energy is below zero, the defect would form until it had moved the Fermi level.", "At a charge of 0 the defect can capture an electron from the conduction-band bottom, which frees 1.91 eV. Its luminescence isn't settled, since its levels aren't, so these numbers are only for information. The atoms then move, by 6.7 amu^½ Å in mass-weighted distance, and give 1.00 eV to phonons, so the emission peaks at 0.91 eV. Of that relaxation, 0.44 eV is the correction for the cell's size, mostly for the ions' polarisation beyond it. The motion and its forces are only those within the cell. By the forces that set off that motion, the phonons' mean energy is 61 meV, and so the Huang–Rhys factor is 16. That makes the band 0.58 eV wide at half its height in the cold, and 0.64 eV at 300 K. The two states' parabolas cross 0.20 eV up, which is the classical barrier to capture without light. Any error in HSE06's gap passes into these energies.", "At a charge of −3 at least one starting structure didn't settle, or rearranged the whole cell, and is left out. Where Ag has a partly filled d or f shell, its levels are less sure, since r²SCAN misplaces such a shell. At a charge of +1, r²SCAN's own state would be stable. It is left out, since this method can't put a further hole's energy on the same footing as the trapped first one's, so the defect may well turn positive.", "These further numbers aren't settled. A state at a charge of +1 isn't counted, since this method can't put a further, loosely held hole on the same footing as the trapped first one. A state at a charge of −3 isn't counted, since the whole cell rearranged. If they are counted, then by r²SCAN's own states, at +3, +2, +1, 0, −1 and −3, without the trapped one, (+1/0) lies 0.96 eV above the valence-band top, and the uncounted state at a charge of −3 misses being stable by 0.46 eV.", "The remaining notes are on the crystal's structure and ground state.", "The crystal lies 9 meV per atom above another structure of this formula, a measured one (COD 2228075) in space group P2_1/c."], "on_the_method": {"known_error": "This sort of defect wasn't checked systematically, but donors' levels deeper than 0.1 eV were 0.4 eV from measured ones on average, and anion vacancies' 0.6 eV; formation energies were 0.5 eV off for Schottky and Frenkel pairs, nearly all in halides, and a like calculation of neutral oxygen vacancies was 0.8 eV off."}}, "run_times": {"this_property": ["Our DFT code, r²SCAN single point (28 atoms, 24 k-points): 37 s on 4 vCPUs (Intel Xeon).", "Our DFT code, HSE06 single point with band energies (28 atoms, 45 k-points, bands at 4 k-points): 10 min on 16 vCPUs (Intel Xeon).", "Our DFT code, r²SCAN single point with band energies (28 atoms, 54 k-points, bands at 4 k-points): 16 s on 16 vCPUs (Intel Xeon).", "Our DFT code, r²SCAN DFPT Γ-point phonons, permittivity and Born charges with their ground state (28 atoms, 54 k-points, further k-points of its own for the field's response): 5.4 min on 16 vCPUs (Intel Xeon).", "pydefect, finite-size charge corrections, 40 runs: 2 to 3 s each on 4 vCPUs, summing to 96 s.", "Its runs, timed or not, include those on the perfect crystal, and any on an element, but not those behind its hull of competing phases."]}}